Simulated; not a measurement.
{"material": "Im-3m Ta(110) on P4/mmm MnPt(101)", "family": "joints between two conductors", "design": {"substrate": "MnPt", "film": "Ta", "fit": 1}, "method": "One abrupt interface between two stoichiometric slabs in vacuum, at 0 K, with the film strained to the substrate. Indices are on the axes of each space group's standard setting. Each crystal was relaxed beforehand in r²SCAN+rVV10 in VASP. The learned potential PET-MAD ranked its faces and endings, and with D3 chose the arrangement, and but for magnetic metals and some other magnets set the film's thinning and inner displacements and each slab's far face, which DFT holds as they are. r²SCAN+rVV10 in our DFT code (PAW, 480 eV, dipole correction) relaxed up to 6 Å on each side of the interface, and the same atoms of each slab alone, for up to three pairs of endings. The values are those of the pair with the highest work of separation less the cost of its two cuts, which is the potential's less what the bare slabs gain in DFT.", "check_against_measurements": {"summary": "The works were compared with published values for 30 pairs. The 6 pairs of solid elements, whose values rest on estimated surface energies, were 0.27 J/m² off (root mean square), but the 24 of a metal on a carbide, nitride or boride, mostly measured as liquid drops and then raised by 28% (the median by which the solid metals' calculated surface energies exceed their liquids' measured surface tensions), were 1.3 J/m² too high on average, and their differences hardly beat predicting none (1.15 against 1.26 J/m²). The work functions of 41 faces, nearly all of elements, were 0.31 eV off, and 0.11 eV too low on average. Works between other compounds, and the distance, are unchecked. About a fifth of the library was added after this comparison: most of its magnets, ordered alloys and semimetals, every crystal of over 24 atoms, and those with Pr, Nd or a noble gas.", "properties": {"work of separation": {"bar": "missed, with an error in a change of 1.18 J/m², against a bar of 0.45 and 1.44 for predicting no change", "least_change_taken_as_resolved": "1.45 J/m²"}, "contact potential": {"bar": "missed, with an error in a change of 0.41 eV, against a bar of 0.30 and 0.82 for predicting no change", "least_change_taken_as_resolved": "0.45 eV"}}}, "warnings": ["r²SCAN often makes a magnetic metal's moments too large, as it may MnPt's.", "Nothing tests how far the two crystals would react in time, or whether this interface could be grown. Other faces, endings or oxygen contents can give very different values."], "substrate": {"formula": "MnPt", "space_group": "P4/mmm", "lattice_lengths_A": [2.826, 2.826, 3.649], "face": "(101)", "cells_in_the_ending": 1, "outer_planes_before_relaxing": "Mn₂Pt₂, Mn₂Pt₂ at 2.2 Å", "on_the_relaxed_bare_face": "each element's outermost atom lies at a depth of 0.0 Å for Mn and 0.1 Å for Pt", "bare_work_function_eV": 5.0}, "film": {"formula": "Ta", "space_group": "Im-3m", "lattice_lengths_A": [3.294, 3.294, 3.294], "face": "(110)", "cells_in_the_ending": 1, "outer_planes_before_relaxing": "Ta, Ta at 2.3 Å", "note": "The lattice lengths are the unstrained crystal's, and the bare levels the strained film's.", "bare_work_function_eV": 4.98}, "fit": "7 cells of Ta(110) on 2 of MnPt(101), with [1-13] along [1-1-1], in 52.2 Å² and 83 atoms; the film is strained by +1.1% and −4.0% in the plane and +1.4% along its normal", "values": {"work_of_separation_J_per_m2": 4.34, "shortest_distance_across_A": 2.58, "contact_potential_eV": -0.02}, "standard_errors": {}, "definitions": {"work_of_separation_J_per_m2": "The energy to part the interface into two relaxed slabs, with the film still strained.", "shortest_distance_across_A": "The shortest distance between an atom of the substrate and one of the film.", "contact_potential_eV": "The film's work function less the substrate's, on the bare faces that join."}, "search": ["the learned potential PET-MAD, with D3's dispersion, relaxed 32 placings, and has a work of separation of 5.12 J/m² for this one", "MnPt ends, before relaxing and in one cell of its face, in Mn₂Pt₂, Mn₂Pt₂ at 2.2 Å", "MnPt's (101) is (111) on the fcc-like axes that are often used for it", "the potential has no spin, and was given V in place of Mn", "in the search, magnetic MnPt kept its bulk's structure throughout"], "other_endings": [], "bonding": "shortest distance across 2.58 Å (Ta–Pt, the film's atom first); contacts within 1.17 times their covalent radii and 0.7 Å of both atoms' shortest: Ta–Pt 23.0 per nm² at 2.58–3.27 Å, Ta–Mn 21.1 per nm² at 2.68–3.34 Å", "magnetism": ["bulk MnPt is antiferromagnetic, with 4.0 µB on Mn, which came lowest from 6 collinear starts in VASP's r²SCAN before it was relaxed, by 72 meV for each magnetic atom; longer and non-collinear orders weren't tried, and the real crystal's may differ", "in our DFT code's spheres, which differ from VASP's, its magnetic atoms nearest the interface have 3.8 µB on Mn, against 4.2 µB on Mn at the bare face; inside the slab they have 4.0 µB on Mn", "MnPt's cells are counted as magnetic ones, and its slab's moments needn't cancel", "with spins started as in the bulk, the joined cell has −0.2 µB, and its parts 0.0"], "moments_of_the_structures_atoms_bohr_magnetons": [4.18, -0.0, -4.18, 0.0, 4.05, 0.0, -4.05, -0.0, 4.03, -0.0, -4.03, -0.0, 4.01, -0.01, -4.02, -0.0, 3.99, -0.0, -3.99, -0.0, 3.81, 0.01, -3.85, -0.01, 4.18, -0.0, -4.18, -0.0, 4.05, -0.0, -4.05, -0.0, 4.03, 0.0, -4.03, 0.0, 4.0, 0.0, -4.0, -0.01, 3.96, 0.01, -3.99, 0.0, 3.78, -0.01, -3.78, 0.0, 0.0, 0.0, 0.0, -0.0, -0.04, -0.0, -0.0, 0.0, 0.0, -0.02, 0.01, 0.01, -0.01, 0.0, 0.0, 0.01, -0.0, 0.0, -0.0, -0.15, -0.01, -0.0, 0.01, -0.01, 0.09, -0.0, -0.0, 0.0, 0.01, 0.09, 0.0, -0.0, -0.0, -0.01, -0.02], "structure": {"cell_A": [[5.411, 0.0, 0.0], [-0.49, 9.639, 0.0], [0.0, 0.0, 36.0]], "symbols": "Mn Pt Mn Pt Mn Pt Mn Pt Mn Pt Mn Pt Mn Pt Mn Pt Mn Pt Mn Pt Mn Pt Mn Pt Mn Pt Mn Pt Mn Pt Mn Pt Mn Pt Mn Pt Mn Pt Mn Pt Mn Pt Mn Pt Mn Pt Mn Pt Ta Ta Ta Ta Ta Ta Ta Ta Ta Ta Ta Ta Ta Ta Ta Ta Ta Ta Ta Ta Ta Ta Ta Ta Ta Ta Ta Ta Ta Ta Ta Ta Ta Ta Ta", "substrate_atoms": 48, "positions_from_the_learned_potential_A": [[4.43, 2.71, 6.57], [3.2, 0.3, 6.57], [0.49, 0.3, 6.57], [1.72, 2.71, 6.57], [1.97, 1.21, 8.8], [3.2, 3.62, 8.8], [0.49, 3.62, 8.8], [4.68, 1.21, 8.8], [1.97, 4.52, 11.03], [0.74, 2.11, 11.03], [3.45, 2.11, 11.03], [4.68, 4.52, 11.03], [4.92, 3.01, 13.27], [3.69, 0.6, 13.27], [0.98, 0.6, 13.27], [2.22, 3.01, 13.27], [2.46, 1.51, 15.5], [3.69, 3.92, 15.5], [0.98, 3.92, 15.5], [5.17, 1.51, 15.5], [0.0, 0.0, 17.74], [1.23, 2.41, 17.74], [3.94, 2.41, 17.74], [2.71, 0.0, 17.74], [1.48, 7.53, 6.57], [0.25, 5.12, 6.57], [2.96, 5.12, 6.57], [4.19, 7.53, 6.57], [4.43, 6.03, 8.8], [0.25, 8.44, 8.8], [2.96, 8.44, 8.8], [1.72, 6.03, 8.8], [4.43, 9.34, 11.03], [3.2, 6.93, 11.03], [0.49, 6.93, 11.03], [1.72, 9.34, 11.03], [1.97, 7.83, 13.27], [0.74, 5.42, 13.27], [3.45, 5.42, 13.27], [4.68, 7.83, 13.27], [4.92, 6.33, 15.5], [0.74, 8.74, 15.5], [3.45, 8.74, 15.5], [2.22, 6.33, 15.5], [2.46, 4.82, 17.74], [3.69, 7.23, 17.74], [0.98, 7.23, 17.74], [-0.25, 4.82, 17.74], [2.86, 3.79, 29.43], [4.37, 4.48, 27.2], [2.86, 3.79, 24.81], [4.39, 4.49, 22.45], [2.9, 3.75, 20.07], [3.5, 6.54, 29.43], [5.01, 7.23, 27.2], [3.5, 6.54, 24.81], [5.01, 7.23, 22.45], [3.46, 6.45, 20.14], [0.47, 5.16, 29.43], [1.98, 5.86, 27.2], [0.47, 5.17, 24.81], [2.0, 5.85, 22.48], [0.6, 5.26, 20.14], [4.13, 9.3, 29.43], [0.72, 0.35, 27.2], [4.13, 9.3, 24.81], [0.7, 0.35, 22.45], [4.01, 9.28, 20.11], [1.11, 7.92, 29.43], [2.62, 8.61, 27.2], [1.11, 7.92, 24.81], [2.62, 8.63, 22.43], [1.12, 8.01, 20.15], [5.25, 2.41, 29.43], [1.35, 3.1, 27.2], [5.25, 2.41, 24.81], [1.34, 3.09, 22.43], [5.25, 2.41, 20.1], [2.23, 1.03, 29.43], [3.74, 1.73, 27.2], [2.23, 1.04, 24.81], [3.74, 1.74, 22.44], [2.19, 1.1, 20.09]], "relaxed_positions_A": [[4.43, 2.71, 6.57], [3.2, 0.3, 6.57], [0.49, 0.3, 6.57], [1.72, 2.71, 6.57], [1.97, 1.21, 8.8], [3.2, 3.62, 8.8], [0.49, 3.62, 8.8], [4.68, 1.21, 8.8], [1.97, 4.52, 11.03], [0.74, 2.11, 11.03], [3.45, 2.11, 11.03], [4.68, 4.52, 11.03], [4.91, 3.01, 13.26], [3.69, 0.61, 13.27], [0.98, 0.6, 13.26], [2.19, 3.0, 13.28], [2.45, 1.48, 15.54], [3.64, 3.89, 15.49], [0.94, 3.93, 15.54], [5.18, 1.52, 15.51], [0.14, 0.05, 17.72], [1.26, 2.47, 17.84], [3.9, 2.32, 17.72], [2.74, -0.11, 17.8], [1.48, 7.53, 6.57], [0.25, 5.12, 6.57], [2.96, 5.12, 6.57], [4.19, 7.53, 6.57], [4.43, 6.03, 8.8], [0.25, 8.44, 8.8], [2.96, 8.44, 8.8], [1.72, 6.03, 8.8], [4.43, 9.34, 11.03], [3.2, 6.93, 11.03], [0.49, 6.93, 11.03], [1.72, 9.34, 11.03], [1.97, 7.84, 13.24], [0.74, 5.41, 13.27], [3.45, 5.4, 13.24], [4.67, 7.82, 13.27], [4.93, 6.28, 15.52], [0.76, 8.72, 15.48], [3.47, 8.76, 15.47], [2.25, 6.34, 15.45], [2.35, 4.9, 17.67], [3.78, 7.31, 17.71], [1.01, 7.11, 17.65], [-0.46, 4.73, 17.87], [2.83, 3.82, 29.48], [4.34, 4.52, 27.25], [2.83, 3.83, 24.86], [4.37, 4.52, 22.5], [2.87, 3.78, 20.14], [3.46, 6.58, 29.48], [4.97, 7.27, 27.25], [3.46, 6.58, 24.86], [4.95, 7.27, 22.49], [3.4, 6.51, 20.13], [0.44, 5.2, 29.48], [1.95, 5.89, 27.25], [0.44, 5.2, 24.86], [1.96, 5.89, 22.52], [0.57, 5.27, 20.17], [4.09, 9.33, 29.48], [0.68, 0.39, 27.25], [4.09, 9.34, 24.86], [0.65, 0.38, 22.51], [3.98, 9.31, 20.15], [1.07, 7.96, 29.48], [2.58, 8.65, 27.25], [1.07, 7.96, 24.86], [2.56, 8.66, 22.49], [1.02, 8.04, 20.16], [5.22, 2.45, 29.48], [1.32, 3.14, 27.25], [5.22, 2.45, 24.86], [1.32, 3.13, 22.49], [5.23, 2.45, 20.17], [2.19, 1.07, 29.48], [3.71, 1.76, 27.25], [2.19, 1.07, 24.86], [3.71, 1.78, 22.52], [2.18, 1.11, 20.13]], "largest_force_eV_per_A": 0.042}, "run_times": ["structure search with the learned potential PET-MAD and D3 (83 atoms): 108 s on 16 vCPUs (AMD EPYC).", "r²SCAN+rVV10 relaxation of a slab in our DFT code, 3 runs (35 to 83 atoms): 57 to 996 s each on 16 vCPUs (AMD EPYC).", "r²SCAN+rVV10 single point of a slab in our DFT code (83 atoms): 160 s on 60 vCPUs (AMD EPYC).", "r²SCAN+rVV10 single point of a slab in our DFT code, 2 runs (35 to 48 atoms): 38 to 77 s each on 16 vCPUs (AMD EPYC)."]}